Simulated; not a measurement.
{"material": "amorphous Si₈₇Ge₇Al₆ oxide", "family": "silicate glasses and oxynitrides", "design": {"base": "Si", "second": "Al", "second_percent": 6, "third": "Ge", "third_percent": 7, "fourth": null, "fourth_percent": 0, "nitrogen": 0}, "nominal_atomic_percent": {"Al": 2.02, "Ge": 2.36, "O": 66.33, "Si": 29.29}, "method": "One cell of this glass, which learned potentials quenched from the melt and DFT then relaxed. One cell's values scatter about the glass's. Springs kept the hot anions from pairing. So fast a quench leaves more disorder than a real glass has, and the composition may really crystallise or unmix. VASP then calculated the cells in r²SCAN+rVV10 at one k-point, without spin. A cell counts as relaxed if no force is over 0.15 eV/Å. A learned potential proposes how the ions follow a strain or a field, and directions in which it slides are pinned. That can leave one cell's modulus a fifth too high. The moduli are Voigt's averages, an upper bound. Neighbours are counted within 1.32 times the cation's usual distance to its three nearest anions, and their means are over the cations. The mean bond length averages each kind of bond's median. The formation energy is from the elements' crystals and molecules, whose runs had their own cutoff and k-meshes, with no correction. The electrons' responses are plain r²SCAN's. The spectrum is of independent electrons on a finer mesh, with the empty bands raised by HSE06's shift. Tauc's line is fitted where α is 30,000 to 200,000 per cm, and no gap is given where it ends well below the cells' lowest transitions. The index is at 633 nm, from ε∞ in a finite field, with that spectrum's dispersion.", "check_against_measurements": {"summary": "Against measurements on dense films and bulk glasses of oxides and oxynitrides, this method's mean error, and its root-mean-square error in a change, were: density 1% low and 5% (45 cases); Young's modulus 18% low and 21% (29 cases); index 1% high and 3% (34 cases); dielectric constant κ 3% low and 37% (76 cases); Tauc gap 13% low and 23% (31 cases, and 1 with no value). Over amorphous materials of all sorts, they were 1% high and 2% for 50 bond lengths, and 1% high and 13% for 53 coordination numbers. No formation energy or thermal conductivity was compared.", "properties": {"density": {"bar": "met", "least_change_taken_as_resolved": "12%"}, "Young's modulus": {"bar": "missed, with an error in a change of 21% (23% among films), against a bar of 11% and 64% for predicting no change", "least_change_taken_as_resolved": "26%"}, "refractive index": {"bar": "missed, with an error in a change of 4.1% among films, against a bar of 3.5% and 19% for predicting no change", "least_change_taken_as_resolved": "7%"}, "dielectric constant κ": {"bar": "missed, with an error in a change of 37% (45% among films), against a bar of 15% and 90% for predicting no change", "least_change_taken_as_resolved": "45%"}, "Tauc gap": {"bar": "missed, with an error in a change of 23%, against a bar of 9% and 39% for predicting no change", "least_change_taken_as_resolved": "26%"}, "mean bond length": {"bar": "missed, with an error in a change of 2.7% among films, against a bar of 2% and 22% for predicting no change", "least_change_taken_as_resolved": "4%"}, "mean coordination number": {"bar": "missed, with an error in a change of 13% (15% among films), against a bar of 10% and 69% for predicting no change", "least_change_taken_as_resolved": "17%"}}}, "atoms_in_the_cell": {"Al": 2, "Ge": 3, "O": 67, "Si": 29}, "density_g_per_cm3": 2.335, "youngs_modulus_gpa": 69.203, "mean_coordination": 4.0, "mean_bond_length_angstrom": 1.634, "formation_energy_ev_per_atom": -2.872, "static_dielectric_constant": 3.931, "refractive_index": 1.474, "tauc_gap_ev": 6.107, "bulk_modulus_gpa": 38.538, "shear_modulus_gpa": 28.817, "electronic_dielectric_constant": 2.15, "hse06_gap_between_levels_at_gamma_ev": 6.196, "failures": [], "structure_from_the_learned_potential": {"cubic_cell_side_angstrom": 11.574, "positions_angstrom": {"Al": [[0.554, 5.93, 7.918], [4.339, 5.35, 11.154]], "Ge": [[11.067, 1.722, 5.058], [7.877, 5.041, 2.118], [9.011, 9.005, 4.689]], "O": [[0.209, 9.997, 2.801], [6.03, 9.8, 7.383], [3.54, 2.939, 2.526], [10.35, 9.751, 5.546], [10.828, 10.286, 8.046], [9.161, 1.097, 10.578], [10.666, 3.888, 11.468], [3.957, 3.341, 7.655], [1.786, 7.159, 8.251], [11.55, 2.448, 9.471], [5.636, 6.473, 11.398], [4.949, 10.612, 5.23], [6.723, 8.687, 0.69], [2.811, 10.305, 0.027], [10.055, 2.82, 4.232], [6.895, 2.287, 10.533], [4.94, 3.758, 11.269], [4.227, 5.389, 3.181], [6.587, 8.731, 9.634], [0.196, 0.786, 3.803], [3.151, 5.738, 0.76], [0.903, 2.241, 5.986], [8.384, 10.235, 10.859], [10.505, 8.754, 0.899], [1.573, 0.347, 1.714], [10.244, 0.69, 6.233], [11.42, 6.077, 4.188], [1.926, 4.428, 4.006], [11.17, 5.085, 9.108], [1.845, 1.043, 10.811], [2.511, 10.989, 3.995], [8.73, 7.655, 10.851], [11.083, 8.376, 9.881], [9.435, 4.91, 5.6], [5.715, 1.88, 6.582], [7.78, 4.116, 3.617], [3.947, 0.884, 0.888], [2.065, 6.82, 2.886], [7.358, 0.09, 6.02], [9.163, 9.536, 3.051], [2.435, 3.329, 9.761], [7.458, 4.131, 0.705], [9.22, 7.319, 4.885], [0.485, 4.9, 1.908], [11.029, 6.424, 0.0], [9.89, 11.258, 1.237], [4.499, 7.769, 8.195], [1.584, 9.964, 9.305], [11.013, 10.886, 10.539], [1.775, 4.7, 7.522], [9.117, 3.399, 9.395], [3.075, 8.001, 10.346], [4.576, 7.656, 1.964], [5.99, 2.217, 1.563], [6.945, 6.502, 2.194], [9.554, 5.396, 1.906], [11.097, 6.606, 6.723], [7.34, 9.287, 5.126], [8.03, 2.708, 5.86], [4.193, 3.476, 5.019], [3.627, 5.542, 9.365], [4.261, 10.09, 9.351], [1.979, 1.25, 8.219], [3.312, 1.119, 5.916], [7.791, 1.466, 8.232], [1.019, 11.176, 6.352], [4.685, 0.886, 3.484]], "Si": [[3.189, 7.153, 8.955], [1.724, 1.025, 6.667], [7.303, 1.556, 6.705], [10.348, 9.892, 2.016], [7.589, 8.823, 10.898], [6.299, 3.114, 0.212], [2.901, 4.232, 8.51], [10.317, 7.789, 11.189], [8.241, 2.072, 9.68], [6.424, 10.342, 5.929], [5.363, 9.088, 8.657], [10.807, 5.121, 0.921], [4.549, 1.758, 2.094], [10.338, 6.25, 5.387], [1.138, 11.279, 3.109], [11.549, 9.852, 9.428], [9.586, 11.27, 11.207], [4.332, 2.575, 6.314], [2.538, 0.264, 0.446], [1.508, 2.014, 9.598], [1.042, 5.59, 3.257], [3.467, 4.066, 3.685], [3.482, 6.459, 2.151], [10.642, 3.781, 9.835], [3.887, 0.028, 4.568], [2.923, 9.611, 10.16], [8.782, 3.683, 4.812], [5.97, 7.315, 1.152], [10.97, 10.826, 6.551]]}}, "structure_relaxed_by_dft": {"cubic_cell_side_angstrom": 11.536, "positions_angstrom": {"Al": [[0.547, 5.924, 7.893], [4.316, 5.339, 11.11]], "Ge": [[11.011, 1.73, 5.037], [7.849, 5.044, 2.107], [8.962, 8.966, 4.662]], "O": [[0.21, 9.941, 2.798], [6.021, 9.791, 7.371], [3.532, 2.924, 2.513], [10.296, 9.722, 5.518], [10.784, 10.249, 8.018], [9.135, 1.104, 10.551], [10.63, 3.856, 11.433], [3.95, 3.339, 7.628], [1.779, 7.147, 8.216], [11.501, 2.428, 9.421], [5.608, 6.467, 11.359], [4.92, 10.564, 5.221], [6.709, 8.679, 0.691], [2.778, 10.257, 0.047], [10.002, 2.824, 4.193], [6.865, 2.281, 10.49], [4.911, 3.748, 11.242], [4.224, 5.375, 3.153], [6.586, 8.69, 9.599], [0.165, 0.771, 3.793], [3.123, 5.732, 0.748], [0.895, 2.254, 5.957], [8.391, 10.189, 10.815], [10.471, 8.726, 0.884], [1.555, 0.361, 1.715], [10.193, 0.706, 6.229], [11.378, 6.027, 4.197], [1.938, 4.405, 4.019], [11.138, 5.073, 9.084], [1.841, 1.037, 10.771], [2.491, 10.951, 3.987], [8.708, 7.601, 10.82], [11.057, 8.34, 9.841], [9.397, 4.884, 5.612], [5.688, 1.829, 6.581], [7.733, 4.133, 3.611], [3.941, 0.877, 0.878], [2.048, 6.794, 2.891], [7.35, 0.072, 5.971], [9.115, 9.499, 3.026], [2.414, 3.334, 9.729], [7.431, 4.14, 0.689], [9.181, 7.28, 4.844], [0.492, 4.851, 1.921], [11.029, 6.39, 0.009], [9.872, 11.233, 1.242], [4.493, 7.749, 8.163], [1.595, 9.932, 9.258], [11.002, 10.857, 10.506], [1.761, 4.692, 7.482], [9.074, 3.398, 9.354], [3.069, 7.967, 10.319], [4.546, 7.656, 1.956], [5.991, 2.211, 1.563], [6.922, 6.506, 2.189], [9.528, 5.389, 1.898], [11.036, 6.616, 6.72], [7.288, 9.222, 5.097], [7.985, 2.697, 5.837], [4.221, 3.457, 4.996], [3.617, 5.529, 9.332], [4.266, 10.06, 9.348], [1.987, 1.253, 8.183], [3.293, 1.123, 5.881], [7.78, 1.435, 8.199], [1.006, 11.144, 6.319], [4.678, 0.876, 3.473]], "Si": [[3.182, 7.134, 8.92], [1.71, 1.031, 6.634], [7.283, 1.527, 6.675], [10.314, 9.856, 2.008], [7.583, 8.786, 10.862], [6.278, 3.108, 0.211], [2.885, 4.228, 8.475], [10.299, 7.744, 11.148], [8.211, 2.063, 9.64], [6.398, 10.296, 5.902], [5.359, 9.064, 8.634], [10.787, 5.087, 0.926], [4.546, 1.745, 2.084], [10.291, 6.227, 5.384], [1.121, 11.237, 3.101], [11.521, 9.818, 9.391], [9.575, 11.242, 11.174], [4.328, 2.558, 6.296], [2.522, 0.263, 0.452], [1.502, 2.007, 9.561], [1.042, 5.553, 3.268], [3.475, 4.05, 3.674], [3.461, 6.45, 2.14], [10.602, 3.763, 9.797], [3.87, 0.019, 4.549], [2.918, 9.578, 10.138], [8.735, 3.678, 4.796], [5.942, 7.314, 1.149], [10.92, 10.795, 6.524]]}}, "run_times": ["melt and quench on the learned potential PET-MAD-S 1.6 (with VASP's single points, to correct its pressure), 6 runs (98 to 101 atoms): 3,174 to 8,170 s each on 4 vCPUs (AMD EPYC, Intel Xeon).", "r²SCAN+rVV10 relaxation in VASP, 6 runs (98 to 101 atoms): 516 to 786 s each on 16 vCPUs (AMD EPYC, Intel Xeon).", "r²SCAN response to a field in VASP, 4 runs (98 to 101 atoms): 1,620 to 2,289 s each on 16 vCPUs (AMD EPYC).", "r²SCAN response to a field in VASP (again, by damped steps, as the Born charges had missed their sum rule), 4 runs (98 to 101 atoms): 1,505 to 3,123 s each on 16 vCPUs (AMD EPYC, Intel Xeon).", "r²SCAN+rVV10 force constants in VASP, 4 runs (98 to 101 atoms): 1,003 to 2,159 s each on 16 vCPUs (AMD EPYC, Intel Xeon).", "r²SCAN+rVV10 elastic constants in VASP, 6 runs (98 to 101 atoms): 1,408 to 2,222 s each on 16 vCPUs (AMD EPYC, Intel Xeon).", "HSE06 levels in VASP, 4 runs (98 to 101 atoms): 197 to 298 s each on 16 vCPUs (AMD EPYC, Intel Xeon).", "r²SCAN optical spectrum in VASP, 4 runs (98 to 101 atoms): 548 to 742 s each on 16 vCPUs (AMD EPYC, Intel Xeon)."]}